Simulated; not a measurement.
{"formula": "HoZnIn", "space_group": "P6_3/mmc", "property": "optical response and colour of a metal", "method": {"name": "r²SCAN", "program": "our DFT code", "known_error": "In our tests on 21 metals, its reflectance near 633 nm missed the measured one by 4 percentage points in the median, but by 19 to 28 in copper, TiN and AuAl₂, and in an earlier test by 38 in VN."}, "notes": ["The spectrum is that of independent particles, without local fields or spin–orbit coupling. The free electrons' damping isn't calculated, but taken as 0.1 eV. The transitions between bands are smeared by 0.1 eV, and their lifetimes, which would smooth peaks and dips, are left out.", "A reflectance is a flat surface's at normal incidence, and the colour is that of its mirror reflection in daylight. They and ε are means over polarisations. The film is free-standing and has that mean ε, and the sunlight is AM1.5G. The sphere is far smaller than the wavelength, and a value for a range is a mean over photon energy. The dip is the lowest clear local minimum from 390 to 750 nm, and its place is only rough.", "The 4f electrons of Ho are held in the core, so every transition from or to them is missing.", "The lowest plasmon is taken as the first energy at which ε₁ rises through zero with an ε₂ under 2, or under 5 if that zero is sharp. The strongest peak of energy loss can lie far higher. Over 8 eV ε₁ often grazes zero, so the plasmon can be many eV wide, and another zero could have counted. Its energy hasn't been tested against measurement.", "The remaining notes are on the crystal's structure and ground state.", "Ho is calculated as trivalent, with its 4f electrons held in the core, so their moment and levels are left out. Its PAW file is pslibrary's, regenerated with an added f projector that was set by agreement with VASP."], "caution": "The crystal's structure or ground state is in some doubt; see the notes after the results.", "structure": {"cell": {"a": 4.604, "c": 7.225}, "sites": [["Ho", "2a", 0, 0, 0], ["Zn", "2c", "1/3", "2/3", 0.25], ["In", "2d", "1/3", "2/3", 0.75]], "relaxed_in": "r²SCAN", "starting_structure": "a calculated one from the Materials Project"}, "values": {"unscreened_plasma_energy_of_free_electrons_eV": 4.13, "least_unscreened_plasma_energy_over_polarisations_eV": 3.29, "polarisation_of_plasmon_and_onset": "across c", "lowest_plasmon_eV": 12.95, "interband_onset_eV": null, "reflectance_percent": {"450 nm": 44, "550 nm": 42, "633 nm": 49, "650 nm": 51}, "permittivity_at_633_nm": {"ε1": -2.0, "ε2": 12}, "dip_in_reflectance": {"wavelength_nm": 510, "reflectance_percent": 41}, "interband_ε2": {"0.5 eV": 89, "0.75 eV": 25, "1 eV": 14, "1.25 eV": 22, "1.5 eV": 24, "2 eV": 11, "3 eV": 14, "5 eV": 7.9}, "plasmonic_quality_−ε1/ε2_at_633_nm": 0.17, "colour_CIELAB": {"L*": 71, "a*": 6, "b*": -1, "C*": 6}, "sunlight_absorbed_by_an_opaque_piece_percent": 45, "daylight_through_a_10_nm_film_percent": 37, "width_of_hyperbolic_range_eV": 0.0, "absorption_of_a_small_sphere_in_water_um2_per_um3": {"400 to 700 nm": 17, "700 to 1350 nm": 6.5}, "mean_interband_ε2_from_800_to_2500_nm": 27}, "ground_state": {"method": "r²SCAN", "program": "our DFT code", "energy_above_hull_meV_per_atom": 0, "magnetic_order_without_4f_moments": "none"}, "notes_on_the_results": {"notes": ["The free electrons' plasma energy is 4.13 eV (4.5 across c and 3.3 along c). The plasmon is given for light polarised across c, where the crystal conducts best. That polarisation's ε₁ first rises through zero at 0.98 eV, but with an ε₂ of 10 that is too damped to count as a plasmon. The lowest zero that is sharp, or has little loss, is the plasmon at 12.95 eV.", "Up to 8 eV, the mean ε₂ of the transitions between bands has local peaks of 24 at 1.4 eV and 15 at 4.1 eV. For light polarised across c, the ε₂ of the transitions between bands is already over 1 at 0.3 eV, the lowest energy that is looked at, so no onset is given. A clear window, in which it stays under 1 just above the plasmon, is looked for only where the plasmon lies under 5 eV.", "At 633 nm, depending on the polarisation, it reflects 48% across c and 51% along c, a contrast of 3 points.", "The absorption of a small sphere of it in water has no strong, clear peak between 0.5 and 5 eV, but rises to 65 μm² per μm³ by 5 eV. The sphere's plasmon needs ε₁ near −3.5 and a small ε₂.", "From 2.85 eV to 4.06 eV, ε₁ is negative for one polarisation and positive for another, and that is the widest of several such stretches. But to count as hyperbolic it has to be larger in size than ε₂ in both, and no such range is 0.05 eV wide. Within that stretch it comes nearest at 3.73 eV, where ε is 2.4 + 15i across c and −2.1 + 12i along c.", "The remaining notes are on the crystal's structure and ground state.", "Learned potentials relaxed some other structures of this formula and put them higher, and DFT didn't calculate them, so one may still be lower."]}, "run_times": {"this_property": ["Our DFT code, r²SCAN single point with independent-particle optics (6 atoms, 600 k-points, 48 empty bands): 11 min on 4 vCPUs (AMD EPYC)."]}}